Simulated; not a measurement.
{"series": "A film of tetragonal (P4mm) BaTiO₃ (001), 9 cation planes thick, ending in BaO, at the polar bulk's lattice, between two like electrodes", "what_changes": "both electrodes", "about": "These values are gathered from the members' own records, and the series may have further members that aren't given here. A pair of members is compared in the methods that have both. The methods disagree on it if two put it in opposite orders, each by more than any stated margin, and it's otherwise too close to tell if one is within that margin. Signs are counted likewise. A percentage is null where the mean size is within the margin. Agreement between methods doesn't show that they're right.", "quantities": [{"quantity": "the upward polarisation in the film's middle, as a share of the bulk's at the same strain, after relaxing from the upward state", "methods_and_checks": ["Each is a shorted, periodic stack at 0 K, relaxed in r²SCAN+rVV10 in VASP from one domain, with interfaces that the learned potential PET-MAD proposed. The other methods are single points on that structure. The electrodes are strained onto the film, by amounts and in cells that can differ between members. An alloy is one ordered arrangement. A stack with an electrode of pure Fe, Co or Ni has collinear spin, and any other has no spin, even if it's magnetic. The barriers' changes on switching also miss our mark. Eight are a mean of 0.7 eV (130%) from measured ones, which is worse than guessing no change. SrRuO₃'s screening length on BaTiO₃ is 2.1 and 3.4 times two measured ones. An electrode twice as thick moved two stacks' changes by 0.05 eV (14 and 10%). Faces of nearly the same energy can have very different barriers, and the search can miss a lower one. Between HfO₂, Hf₀.₅Zr₀.₅O₂ and ZrO₂ on one electrode, beyond the usual shift between those films, 30% of the barriers differed by over 0.25 eV (14% of their mean), and the worst by 2.5 eV, which can reverse the change on switching. So such a difference may come from the face that was found, and not from the film or electrode."], "members": [{"member": "Pt(001)", "note": "Its cell has 16 Å², with an electrode strained by up to 1%. It has doubts on its thinness.", "r²SCAN+rVV10": 1.2}, {"member": "RuO₂-ended SrRuO₃(001)", "note": "Its cell has 16 Å², with an electrode strained by up to 1%. Polarised upwards: Its middle lost most of its polarisation across the film. It has doubts on spin and its thinness.", "r²SCAN+rVV10": 0.06}]}]}